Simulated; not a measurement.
{"formula": "La2MgBi", "space_group": "P4/mmm", "property": "electric field gradients and quadrupole couplings", "method": {"name": "r²SCAN+rVV10", "program": "dft", "known_error": "In our tests on 74 crystals, none a known magnet or with a U, 83 quadrupole couplings lay typically 10% from the measured ones, but small ones can be far off, and in four salts with nearly degenerate d orbitals Fe's Mössbauer splittings were mostly 1.6 to 3 times too large."}, "notes": ["The gradients are for atoms at rest. Vzz is the tensor's principal value of largest size. A coupling is the size of eQVzz/h, for the isotope's tabulated quadrupole moment Q (Stone, IAEA, INDC(NDS)-0833, 2021, and for Bi arXiv:2503.19488). The gradients are calculated with harder PAW data than usual, which can change the gradients at elements other than Bi by about a tenth.", "Spin–orbit coupling is left out, which can move the gradients at and beside Bi. In our tests it moved some heavy elements' by next to nothing, and Bi's in Bi₂Se₃ by over half.", "The gradients are those of the magnetic state, whose order, uneven filling of the orbitals or slight distortion can give a site a gradient or an asymmetry that the structure's symmetry forbids. Where it makes a site's atoms differ, the largest is given. An NQR line leaves out the hyperfine field of that order, which would split it."], "caution": "Some of these results are doubtful; see the notes after them.", "structure": {"cell": {"a": 4.239, "c": 7.006}, "sites": [["La", "2g", 0, 0, 0.2548], ["Mg", "1c", 0.5, 0.5, 0], ["Bi", "1d", 0.5, 0.5, 0.5]], "relaxed_in": "r²SCAN+rVV10", "starting_structure": "a calculated one from the Alexandria database"}, "values": {"sites": {"La": {"Vzz_1e21_V_per_m2": 8.93, "asymmetry": 0.05, "isotope": "139La", "quadrupole_coupling_size_MHz": 44.5, "highest_NQR_line_MHz": 9.53}, "Mg": {"Vzz_1e21_V_per_m2": 1.6, "asymmetry": 0.01, "isotope": "25Mg", "quadrupole_coupling_size_MHz": 7.71, "highest_NQR_line_MHz": 2.31}, "Bi": {"Vzz_1e21_V_per_m2": 33.1, "asymmetry": 0.01, "Vzz_axis": "along c (towards a neighbouring Mg)", "isotope": "209Bi", "quadrupole_coupling_size_MHz": 337, "highest_NQR_line_MHz": 56.2}}}, "ground_state": {"method": "r²SCAN+rVV10", "program": "dft", "energy_above_hull_meV_per_atom": 82, "magnetic_order": "antiferromagnetic", "kind_of_order_is_decided_in_this_method": false}, "notes_on_the_results": {"notes": ["By Löwdin's projections, Bi's p orbital along the axis of Vzz holds 1.27 electrons, and the two across it 1.27 each on average. These counts move charge from anions to cations, so they compare only between sites with like neighbours, and to about 0.03 electron. In our tests an imbalance of under 0.2 electron followed the gradient poorly.", "At La and Mg, a coarser mesh of k-points may change the gradient by up to a quarter, or by 0.04 × 10²¹ V/m² where it is small.", "The remaining notes are on the crystal's structure and ground state.", "The magnetic order is undecided, since the lowest states are too close to rank with confidence. DFT often gives a metal weak moments that the real one lacks, so this one's may not be real."]}, "run_times": {"this_property": ["r²SCAN+rVV10 single point with electric field gradients, 2 runs (8 atoms, spin-polarised, 800 eV cutoff): 87 s (756 k-points) and 88 s (1,568 k-points) on 16 vCPUs (AMD EPYC).", "r²SCAN+rVV10 single point (8 atoms, 864 k-points, spin-polarised): 69 s on 16 vCPUs (AMD EPYC).", "Together these used 65 vCPU-minutes."]}}